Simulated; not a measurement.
{"formula": "MnGaGe", "space_group": "I4/mmm", "property": "band gap", "method": {"name": "HSE06, without phonons or spin–orbit coupling", "program": "dft", "known_error": "In our tests HSE06 closed several narrow gaps, of up to 0.3 eV, and an optical one of 0.75 eV. A zero can also be false where the real crystal has a lower symmetry."}, "notes": ["The remaining notes are on the crystal's structure and ground state.", "r²SCAN can give a metal moments that are too large, or that the real one lacks, and can choose the wrong order.", "r²SCAN's large moments on Mn made several metals' volumes over 5% too large in our tests."], "caution": "The crystal's structure or ground state is in some doubt; see the notes after the results.", "values": {"band_gap_eV": 0.0}, "structure": {"cell": {"a": 4.016, "c": 11.774}, "sites": [["Mn", "4c", 0, 0.5, 0], ["Ga", "4e", 0, 0, 0.1464], ["Ge", "4e", 0, 0, 0.3577]], "relaxed_in": "r²SCAN", "starting_structure": "a calculated one from the Alexandria database"}, "ground_state": {"method": "r²SCAN", "program": "dft", "energy_above_hull_meV_per_atom": 51, "band_gap_eV": 0.0, "magnetic_order": "ferromagnetic", "kind_of_order_is_decided_in_this_method": false}, "notes_on_the_results": {"notes": ["Neither spin has a gap at the Fermi level in HSE06.", "The remaining notes are on the crystal's structure and ground state.", "Another structure of this formula, one from the Materials Project in space group P4/nmm, lies 10 meV per atom below the crystal.", "The magnetic order is undecided, since the lowest states are too close to rank with confidence."]}, "run_times": {"this_property": ["HSE06 single point with band energies (6 atoms, 147 k-points, bands at 10 k-points, spin-polarised): 78 min on 16 vCPUs (AMD EPYC).", "HSE06 single point (6 atoms, 147 k-points, spin-polarised): 42 min on 16 vCPUs (AMD EPYC).", "Together these used 32 vCPU-hours."]}}